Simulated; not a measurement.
{"formula": "Ra2CaSeO6", "space_group": "Fm-3m", "property": "spin–orbit splittings at the band edges", "method": {"name": "r²SCAN with spin–orbit coupling", "program": "dft", "known_error": "In our tests on 11 semiconductors with no atom heavier than tellurium, r²SCAN's split-off energies were typically 5% under the measured ones (in Carrier and Wei, arXiv:cond-mat/0403409), while its gaps are usually too narrow, and its spin splittings have had only one test against measurement (Sakano et al., arXiv:1205.3005)."}, "notes": ["The bands, and so the gap, were made self-consistent with spin–orbit coupling, with no atom moved.", "The crystal has an inversion, which with time reversal keeps every level twofold, so no band's spins are split.", "The remaining notes are on the crystal's structure and ground state.", "Nearly all the compounds of Ra from which the hull is built are copies of like elements' compounds, so a missing competing phase is likelier than usual.", "The gap in r²SCAN is typically 20 to 30% too narrow, by our tests."], "values": {"r²SCAN_gap_without_the_coupling_eV": 2.73, "r²SCAN_gap_with_the_coupling_eV": 2.73, "valence_top_at": "Γ", "conduction_bottom_at": "Γ", "valence_split_off_energy_eV": 0.018, "valence_spin_splitting_meV": 0, "valence_spin_splitting_coefficient_α_eV_Å": 0, "conduction_spin_splitting_meV": 0, "conduction_spin_splitting_coefficient_α_eV_Å": 0}, "structure": {"cell": {"a": 8.329}, "sites": [["Ra", "8c", 0.25, 0.25, 0.25], ["Ca", "4a", 0, 0, 0], ["Se", "4b", 0.5, 0.5, 0.5], ["O", "24e", 0.2802, 0, 0]], "relaxed_in": "r²SCAN", "starting_structure": "a guess, made by putting other elements into another crystal's structure, with its cell estimated from like compounds, by learned potentials and a fit to DFT's volumes"}, "ground_state": {"method": "r²SCAN", "program": "dft", "energy_above_hull_meV_per_atom": 0, "magnetic_order": "none"}, "notes_on_the_results": {"notes": ["Without the coupling, the valence edge at Γ is a threefold level. With it, the edge there is fourfold, counting spins, and a twofold level lies 18 meV lower, which is the split-off energy.", "Without the coupling, the conduction edge isn't a threefold level that lies clear of the other bands, so it gets no split-off energy."]}, "run_times": {"this_property": ["r²SCAN+SOC single point with band energies (10 atoms, 4×4×4 k-mesh, with a search for the band edges over many further k-points): 31 s on 16 vCPUs (Intel Xeon)."]}}